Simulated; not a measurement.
{"material": "amorphous SiO₂/largely crystalline HfO₂ with an oxide layer of 75% B and 25% Tm", "family": "dipole layers between amorphous silica and largely crystalline hafnia", "design": {"dopant": "Tm", "codopant": "B", "share": 75}, "added_cations_1e14_per_cm2": {"B": 5.44, "Tm": 1.81}, "method": "Learned potentials made this structure. NEP89 quenched the two films, and PET-MAD relaxed them, and then, with every mass set to 25 u, melted the middle of the stack at 5000 K, held it at 3200 K for 4.5 ps, cooled it to 1400 K in 9 ps and then to 100 K, and relaxed it. r²SCAN in our DFT code at 500 eV (PAW, Γ point, dipole correction) then relaxed it for up to 12 steps, towards 0.12 eV/Å. Atoms tagged 0 stayed where the potentials put them, and those tagged 2 moved as one body. The undoped stacks' and crystalline oxides' values were calculated beforehand in our DFT code, with the same PAW files. A threshold shift is the vacuum step of a blank, which is the same stack with a layer of HfO₂, less this stack's. The learned potential is poor for open 4f shells, so it melted Lu in place of Tm, and only the DFT relaxation tells the two apart. There Tm is trivalent, with its 4f electrons held in the core, so their levels are left out of the gap.", "check_against_measurements": "This method missed its check: for six elements, differences between mean shifts were 0.32 V off, where 0.25 was allowed and predicting no change gives 0.44. That supports a large change's direction, and not its size. The other quantities are unchecked. No measured shift was compared for B. No measured shift was compared for Tm.", "limits": "There is no silicon channel, gate metal or fixed charge, and the layer was put at the interface by hand. The potentials have no explicit long-range electrostatics. PET-MAD's energies favour large dipoles more than r²SCAN's do, so it probably exaggerates differences between layers. The slab's free faces can set its gap. The melt's height is fixed by an assumed volume for each oxide, which the added thickness mostly repeats.", "note": "This is one small glass. Its step scatters from glass to glass by 0.6 to 1.2 V, depending on the layer, so only the mean of many is a prediction. A state's shares are as our DFT code divides it among the atoms, and another division would give other shares.", "caution": "Some of these results are doubtful; see the notes after them.", "zero_of_the_shifts": "The blank only adds HfO₂ to HfO₂, which should shift nothing, yet its vacuum step lies 0.26 ± 0.05 V from that of the stack with no layer, for an unknown cause. So the zero of these shifts is unsure by about that much, and those from the blank were mostly more negative than the measured ones. This layer's mean shift is negative from the blank and positive from the stack with no layer, so the calculation doesn't show which way it moves a threshold.", "threshold_shift_of_all_cells_V": {"mean": -0.228, "standard_error": 0.086, "cells": 127, "mean_from_the_stack_with_no_layer": 0.036}, "r2SCAN": {"vacuum_step_hafnia_less_silica_eV": -1.664, "slab_gap_eV": 4.086, "highest_filled_state_shares": {"Si": 0.0, "O": 0.93, "Hf": 0.0, "Tm": 0.03, "B": 0.03}, "lowest_empty_state_shares": {"Si": 0.0, "O": 0.4, "Hf": 0.59, "Tm": 0.0, "B": 0.0}, "threshold_shift_V": 0.26, "largest_force_left_eV_per_angstrom": 0.102, "dopants": {"B": {"effective_coordination_number": 2.95, "oxygen_bond_angstrom": 1.372, "share_of_its_oxygens_on_Si": 0.27, "share_of_its_oxygens_on_Hf": 0.33}, "Tm": {"effective_coordination_number": 4.15, "oxygen_bond_angstrom": 2.176, "share_of_its_oxygens_on_Si": 0.11, "share_of_its_oxygens_on_Hf": 0.56}}, "Si_O_Si_bridges": 46, "oxygens_on_one_Si": 4, "O_O_bonds": 0}, "structure_from_the_learned_potentials": {"cell_angstrom": [10.5, 10.5, 29.0], "elements": "Si O Si O O Si Si O Si O O O O Si O Si O O O O Si O Si O O Si Si Si O O O O Si O O Si O O O Si O O O Si O Si O O O O O O O Si Si O O O O O O O Si Si Si O Si O O Si O O O Hf O O O Hf Hf O Hf O O O O O O O O O O Hf O O O Hf O O O Hf O O O O O Hf O O O Hf O Hf O Hf Hf O Hf O O O O O Hf Hf O Hf Hf O O O Hf O Hf Hf O O Hf O O O Hf O Hf Hf O Tm O O O B B O O Tm B O B O O B B O O O", "tags": "00001100011011111111101000011110101011010100110101001100111000000000110012211121221212212221111111212211222122122122121112221111221221122122211111111111111111111111", "positions_angstrom": [[4.75, 7.036, 8.789], [2.42, 5.132, 6.043], [0.911, 1.338, 6.308], [9.968, 1.146, 5.539], [8.235, 0.864, 12.285], [7.297, 5.626, 9.441], [4.015, 5.354, 6.421], [6.361, 6.863, 8.999], [9.177, 10.267, 5.972], [10.227, 8.309, 9.916], [5.568, 0.687, 11.988], [8.077, 5.046, 8.142], [1.889, 3.989, 12.645], [4.183, 0.712, 11.15], [6.25, 4.67, 10.263], [9.653, 9.534, 10.797], [3.022, 4.448, 10.368], [8.219, 8.96, 11.348], [4.508, 0.823, 9.554], [2.194, 8.697, 9.519], [1.655, 4.683, 9.535], [4.184, 5.686, 8.03], [3.04, 8.373, 10.865], [8.884, 2.545, 8.254], [4.571, 6.675, 5.633], [6.017, 2.934, 6.396], [1.333, 4.062, 6.637], [6.944, 1.401, 11.547], [2.114, 7.572, 11.91], [7.074, 5.382, 12.738], [3.463, 9.812, 11.471], [9.097, 10.41, 7.612], [0.388, 3.758, 12.025], [2.568, 8.235, 5.652], [3.341, 2.044, 11.584], [8.727, 3.839, 7.281], [9.726, 0.885, 14.384], [7.023, 1.271, 9.918], [7.56, 3.459, 6.191], [8.61, 5.798, 12.14], [10.188, 4.301, 6.643], [6.877, 2.936, 12.025], [1.618, 2.688, 5.802], [0.97, 7.788, 9.005], [1.272, 6.22, 9.214], [9.766, 0.9, 12.78], [4.386, 8.223, 7.729], [0.008, 2.232, 12.281], [6.209, 0.022, 7.648], [9.681, 0.458, 9.954], [0.701, 8.116, 7.47], [10.209, 9.089, 5.452], [0.456, 4.035, 10.425], [3.234, 3.661, 11.773], [6.171, 10.5, 6.018], [0.667, 1.459, 7.908], [8.46, 5.943, 10.543], [4.614, 4.268, 12.39], [4.228, 7.412, 10.278], [5.818, 1.536, 5.556], [7.659, 10.104, 5.442], [1.819, 3.884, 8.158], [4.148, 8.184, 6.106], [5.887, 1.155, 8.758], [1.2, 8.951, 6.166], [4.926, 4.071, 6.003], [9.696, 1.158, 8.498], [5.078, 9.391, 5.517], [9.736, 4.748, 12.62], [6.134, 4.327, 11.845], [1.77, 10.483, 6.178], [5.759, 2.565, 7.967], [0.898, 5.184, 17.298], [4.321, 2.53, 23.134], [0.321, 9.533, 21.545], [6.658, 4.257, 19.869], [4.167, 9.674, 17.771], [5.508, 9.525, 19.4], [6.987, 7.779, 22.031], [0.68, 7.648, 17.76], [4.323, 6.028, 23.133], [3.178, 0.78, 23.556], [9.655, 0.559, 19.302], [5.62, 7.778, 23.503], [8.992, 5.715, 18.652], [0.323, 6.032, 21.545], [5.571, 9.532, 21.547], [5.096, 7.165, 15.492], [0.368, 4.279, 23.5], [8.097, 2.529, 21.742], [8.099, 6.03, 21.74], [2.606, 4.246, 17.805], [4.262, 0.813, 19.73], [7.022, 8.555, 13.45], [5.594, 2.743, 15.471], [5.063, 6.039, 19.469], [7.838, 2.312, 14.799], [1.62, 9.84, 17.843], [8.427, 4.28, 23.553], [0.35, 6.186, 19.204], [5.568, 2.531, 21.547], [3.179, 7.78, 23.555], [1.618, 2.391, 17.911], [1.609, 7.807, 19.943], [0.318, 2.528, 21.542], [9.572, 2.528, 23.13], [3.176, 4.28, 23.558], [8.56, 7.226, 16.24], [5.618, 4.279, 23.503], [9.575, 9.529, 23.134], [6.766, 0.802, 19.929], [9.572, 6.028, 23.13], [0.371, 0.781, 23.502], [7.664, 4.325, 18.026], [1.736, 4.28, 22.029], [2.849, 9.531, 21.743], [2.925, 0.788, 18.257], [5.571, 6.029, 21.546], [2.772, 7.496, 16.044], [6.677, 7.735, 19.915], [1.219, 4.308, 19.787], [8.429, 0.782, 23.558], [4.323, 9.53, 23.132], [6.986, 0.78, 22.032], [6.423, 6.072, 17.968], [0.347, 9.405, 19.391], [7.92, 7.566, 18.208], [6.704, 2.483, 17.948], [2.846, 2.531, 21.744], [2.85, 6.029, 21.743], [5.371, 2.516, 19.461], [5.619, 0.781, 23.504], [1.735, 0.779, 22.028], [2.833, 8.07, 17.963], [9.402, 8.045, 19.484], [8.098, 9.53, 21.749], [1.738, 7.78, 22.029], [1.586, 0.777, 19.933], [8.429, 7.777, 23.557], [0.37, 7.781, 23.501], [6.985, 4.28, 22.029], [9.128, 2.931, 18.488], [8.014, 0.932, 18.246], [0.293, 2.413, 19.425], [4.231, 2.182, 17.403], [6.982, 6.905, 14.765], [4.25, 7.922, 19.545], [3.264, 6.092, 18.338], [10.442, 10.05, 12.152], [7.967, 8.337, 12.555], [3.806, 7.298, 15.126], [3.668, 4.041, 16.118], [7.139, 9.507, 18.064], [0.34, 6.758, 15.888], [2.168, 7.274, 13.277], [7.349, 4.314, 15.988], [4.521, 3.007, 16.281], [4.111, 4.077, 19.351], [8.632, 0.777, 16.418], [8.714, 1.329, 15.202], [6.92, 3.119, 15.442], [1.072, 6.998, 13.986], [8.823, 7.204, 12.89], [3.459, 7.277, 13.789]]}, "structure_after_r2SCAN": {"cell_angstrom": [10.5, 10.5, 29.0], "elements": "Si O Si O O Si Si O Si O O O O Si O Si O O O O Si O Si O O Si Si Si O O O O Si O O Si O O O Si O O O Si O Si O O O O O O O Si Si O O O O O O O Si Si Si O Si O O Si O O O Hf O O O Hf Hf O Hf O O O O O O O O O O Hf O O O Hf O O O Hf O O O O O Hf O O O Hf O Hf O Hf Hf O Hf O O O O O Hf Hf O Hf Hf O O O Hf O Hf Hf O O Hf O O O Hf O Hf Hf O Tm O O O B B O O Tm B O B O O B B O O O", "tags": "00001100011011111111101000011110101011010100110101001100111000000000110012211121221212212221111111212211222122122122121112221111221221122122211111111111111111111111", "positions_angstrom": [[4.75, 7.036, 8.789], [2.42, 5.132, 6.043], [0.911, 1.338, 6.308], [9.968, 1.146, 5.539], [8.245, 0.883, 12.3], [7.304, 5.632, 9.446], [4.015, 5.354, 6.421], [6.361, 6.863, 8.999], [9.177, 10.267, 5.972], [10.222, 8.29, 9.913], [5.582, 0.646, 11.983], [8.077, 5.046, 8.142], [1.882, 3.976, 12.615], [4.195, 0.718, 11.149], [6.264, 4.664, 10.26], [9.663, 9.523, 10.789], [3.038, 4.443, 10.351], [8.264, 8.936, 11.396], [4.51, 0.829, 9.554], [2.176, 8.714, 9.537], [1.682, 4.705, 9.517], [4.184, 5.686, 8.03], [3.063, 8.394, 10.851], [8.884, 2.545, 8.254], [4.571, 6.675, 5.633], [6.017, 2.934, 6.396], [1.333, 4.062, 6.637], [6.944, 1.386, 11.546], [2.234, 7.546, 11.934], [7.083, 5.359, 12.716], [3.45, 9.834, 11.468], [9.097, 10.41, 7.612], [0.387, 3.793, 11.969], [2.568, 8.235, 5.652], [3.374, 2.053, 11.593], [8.727, 3.839, 7.281], [9.891, 1.053, 14.293], [7.029, 1.255, 9.917], [7.56, 3.459, 6.191], [8.589, 5.797, 12.149], [10.188, 4.301, 6.643], [6.833, 2.912, 12.023], [1.618, 2.688, 5.802], [0.97, 7.788, 9.005], [1.335, 6.241, 9.186], [9.801, 0.949, 12.694], [4.386, 8.223, 7.729], [-0.004, 2.255, 12.091], [6.209, 0.022, 7.648], [9.672, 0.44, 9.945], [0.701, 8.116, 7.47], [10.209, 9.089, 5.452], [0.453, 4.119, 10.386], [3.241, 3.666, 11.759], [6.171, 10.5, 6.018], [0.667, 1.459, 7.908], [8.453, 5.989, 10.551], [4.609, 4.29, 12.378], [4.244, 7.435, 10.266], [5.818, 1.536, 5.556], [7.659, 10.104, 5.442], [1.819, 3.884, 8.158], [4.148, 8.184, 6.106], [5.887, 1.155, 8.758], [1.2, 8.951, 6.166], [4.926, 4.071, 6.003], [9.696, 1.158, 8.498], [5.078, 9.391, 5.517], [9.741, 4.757, 12.591], [6.135, 4.327, 11.844], [1.77, 10.483, 6.178], [5.759, 2.565, 7.967], [1.436, 5.838, 17.38], [4.89, 3.176, 23.11], [0.89, 10.18, 21.522], [7.234, 4.914, 19.826], [4.727, 10.312, 17.724], [6.048, 10.172, 19.364], [7.556, 8.426, 22.008], [1.184, 8.324, 17.81], [4.892, 6.675, 23.109], [3.747, 1.427, 23.532], [10.254, 1.202, 19.263], [6.189, 8.425, 23.48], [9.541, 6.351, 18.705], [0.892, 6.678, 21.522], [6.14, 10.179, 21.524], [5.335, 7.623, 15.528], [0.937, 4.926, 23.477], [8.666, 3.176, 21.719], [8.668, 6.677, 21.717], [3.171, 4.907, 17.795], [4.834, 1.456, 19.692], [7.308, 8.771, 13.644], [6.128, 3.377, 15.428], [5.64, 6.702, 19.42], [8.34, 2.86, 14.749], [2.19, 10.484, 17.819], [8.996, 4.927, 23.53], [0.898, 6.832, 19.246], [6.137, 3.178, 21.523], [3.748, 8.428, 23.531], [2.191, 3.046, 17.899], [2.207, 8.446, 19.925], [0.887, 3.176, 21.519], [10.142, 3.176, 23.106], [3.746, 4.927, 23.535], [9.041, 7.789, 16.317], [6.188, 4.926, 23.479], [10.144, 10.176, 23.11], [7.329, 1.467, 19.91], [10.141, 6.676, 23.107], [0.94, 1.428, 23.479], [8.247, 4.962, 18.011], [2.305, 4.927, 22.006], [3.418, 10.178, 21.72], [3.489, 1.431, 18.221], [6.14, 6.676, 21.522], [3.044, 8.146, 15.944], [7.214, 8.34, 19.888], [1.812, 4.948, 19.796], [8.998, 1.429, 23.534], [4.892, 10.177, 23.109], [7.555, 1.427, 22.008], [6.988, 6.713, 17.878], [0.923, 10.03, 19.372], [8.502, 8.218, 18.256], [7.269, 3.138, 17.914], [3.415, 3.178, 21.721], [3.419, 6.676, 21.72], [5.939, 3.166, 19.434], [6.188, 1.428, 23.481], [2.304, 1.426, 22.005], [3.382, 8.711, 17.877], [9.962, 8.688, 19.546], [8.667, 10.177, 21.726], [2.307, 8.427, 22.006], [2.171, 1.422, 19.908], [8.998, 8.424, 23.534], [0.939, 8.428, 23.478], [7.554, 4.927, 22.006], [9.692, 3.574, 18.502], [8.592, 1.587, 18.259], [0.875, 3.055, 19.407], [4.8, 2.818, 17.375], [7.317, 7.192, 15.066], [4.807, 8.569, 19.492], [3.89, 6.752, 18.222], [10.466, 10.064, 12.132], [8.087, 8.395, 12.656], [4.072, 7.726, 15.073], [4.189, 4.657, 16.081], [7.708, 10.151, 18.085], [0.785, 7.342, 15.948], [2.426, 7.292, 13.285], [7.905, 4.922, 15.916], [5.058, 3.635, 16.245], [4.682, 4.734, 19.318], [9.182, 1.44, 16.436], [9.115, 1.791, 15.145], [7.459, 3.709, 15.382], [1.395, 6.915, 14.043], [8.828, 7.176, 12.956], [3.721, 7.456, 13.763]]}, "notes_on_the_results": {"known_limit": "Where our DFT code holds a lanthanide's 4f shell in the core, it uses pslibrary's PAW files with an added f projector. That projector was set by agreement with VASP, so a repeat in VASP isn't wholly independent. "}, "run_times": ["melt and quench of 2 cells with the learned potential PET-MAD, 64 runs (164 atoms): 2,099 to 4,952 s each on 4 vCPUs (AMD EPYC, Intel Xeon).", "r²SCAN relaxation in our DFT code, 128 runs (164 atoms): 104 to 811 s each on 16 vCPUs (AMD EPYC, Intel Xeon).", "HSE06 single point in our DFT code, 4 runs (164 atoms): 453 to 1,046 s each on 16 vCPUs (AMD EPYC, Intel Xeon)."]}